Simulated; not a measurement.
{"formula": "MnNi12Cu3", "space_group": "P4/mmm", "property": "Bader charges", "method": {"name": "r²SCAN, with Bader's analysis of the density", "program": "our DFT code", "known_error": "In our tests on over 100 crystals, our DFT code's and VASP's mean charges of an element differed by 0.01 e in the median, and by about 0.3 e at most, in perchlorates, where our DFT code's match a calculation with all the electrons."}, "notes": ["Sites are numbered by element in the order of the structure's list, and are given only where an element's atoms differ by 0.05 e or more.", "A Bader charge is not an oxidation state: in a salt it's usually smaller, and in an alloy it also counts how the atoms share the space.", "Our own script averages the atoms' charges, and gives any maximum of the density on a bond between two like atoms of a non-metal or metalloid to those atoms.", "Electrons between the atoms, as in an electride, count as an atom's unless the density has a maximum there.", "The remaining notes are on the crystal's structure and ground state.", "r²SCAN can give a metal moments that are too large, or that the real one lacks, and can choose the wrong order."], "caution": "The crystal's structure or ground state is in some doubt; see the notes after the results.", "values": {"mean_charges_e": {"Mn": 0.7, "Ni": -0.07, "Cu": 0.04}, "charges_of_unlike_sites_e": {"Ni1": -0.21, "Ni2": -0.01, "Ni3": -0.03, "Ni4": -0.12, "Ni5": -0.02}, "mean_basin_volumes_Å3": {"Mn": 9.9, "Ni": 11.0, "Cu": 10.5}}, "structure": {"cell": {"a": 3.51, "c": 14.04}, "sites": [["Mn", "1a", 0, 0, 0], ["Ni", "1c", 0.5, 0.5, 0], ["Ni", "1d", 0.5, 0.5, 0.5], ["Ni", "2h", 0.5, 0.5, 0.2514], ["Ni", "4i", 0, 0.5, 0.1276], ["Ni", "4i", 0, 0.5, 0.3761], ["Cu", "1b", 0, 0, 0.5], ["Cu", "2g", 0, 0, 0.2524]], "relaxed_in": "r²SCAN", "starting_structure": "a calculated one from the Alexandria database"}, "ground_state": {"method": "r²SCAN", "program": "our DFT code", "energy_above_hull_meV_per_atom": 42, "magnetic_order": "ferromagnetic", "kind_of_order_is_decided_in_this_method": false}, "notes_on_the_results": {"notes": ["The remaining notes are on the crystal's structure and ground state.", "The magnetic order is undecided, since the lowest states are too close to rank with confidence."]}, "run_times": {"this_property": ["Our DFT code, r²SCAN single point with Bader charges (16 atoms, 1,200 k-points, spin-polarised): 2.3 min on 16 vCPUs (Intel Xeon)."]}}